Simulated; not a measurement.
{"formula": "ZnSnO3", "space_group": "R3c", "property": "phonon spectrum", "method": {"name": "harmonic phonons by finite displacements in r²SCAN", "program": "Our DFT code for the forces and phonopy 4.13 for the interpolation, with our own scripts for the force constants and sums", "known_error": "In our tests of r²SCAN on insulators without moments, the highest optical frequency at Γ, without any longitudinal shift, was typically 1.3% from the measured one (91 crystals) and the entropy at 298 K 1.2% (62), with nine in ten within about 6 and 4%, but one soft polar mode was 30% too low."}, "notes": ["The force constants are from frozen waves at 4 distinct wavevectors, on a superlattice that is at least 10 Å across.", "The LO–TO splitting is from Born charges and ε∞ found by perturbation theory in our DFT code with r²SCAN.", "The optical frequencies at Γ are without the shift of the longitudinal modes.", "The sums over the modes are given whether or not the crystal survives to each temperature, and leave out anharmonicity and thermal expansion.", "An instability between the calculated wavevectors could be missed, as could a weak one to a uniform strain.", "The Debye temperature is that of a Debye spectrum with the same mean frequency, and can lie far from the usual one, which rests on the sound waves.", "The dispersion's lines are in the reciprocal axes of the conventional cell, and run from Γ up to the wave that doubles the primitive cell. A point with * is interpolated, which is least sure for the lowest branches, and can make a real mode imaginary. At ζ = 0 the longitudinal modes have their shift for that direction.", "Wavevectors q are in the reciprocal axes of the conventional cell.", "The values leave out spin–orbit coupling.", "The remaining notes are on the crystal's structure and ground state.", "The gap of an oxide of Zn, Cd, In or tetravalent Sn in r²SCAN is often half the real one."], "caution": "The crystal's structure or ground state is in some doubt; see the notes after the results.", "values": {"has_imaginary_modes": false, "highest_frequency_cm-1": 705, "optical_frequencies_at_gamma_cm-1": [110, 131, 153, 153, 195, 195, 223, 223, 238, 256, 256, 270, 297, 297, 400, 415, 415, 470, 484, 484, 526, 526, 537, 591, 649, 649, 700], "highest_longitudinal_frequency_at_gamma_cm-1": 705, "frequencies_at_zone_boundary_cm-1": {"q = (0, 1/2, 1)": [86, 106, 119, 122, 139, 142, 152, 175, 177, 213, 226, 251, 259, 289, 307, 308, 314, 374, 429, 448, 472, 482, 502, 527, 562, 606, 615, 632, 676, 690], "q = (1/2, 0, 1/2)": [94, 94, 111, 111, 136, 136, 185, 185, 206, 206, 228, 228, 255, 255, 301, 301, 353, 353, 431, 431, 477, 477, 523, 523, 568, 568, 611, 611, 702, 702], "q = (0, 0, 3/2)": [109, 109, 109, 109, 117, 117, 201, 201, 226, 226, 226, 226, 276, 276, 276, 276, 381, 381, 447, 447, 447, 447, 515, 515, 600, 600, 600, 600, 699, 699]}, "dispersion_cm-1": {"(ζ, 0, 0)": {"ζ = 0": [0, 0, 0, 110, 131, 153, 161, 195, 195, 223, 238, 242, 256, 259, 270, 297, 299, 400, 415, 469, 470, 484, 516, 526, 537, 586, 591, 649, 700, 705], "ζ = 3/4*": [86, 94, 107, 123, 130, 148, 172, 187, 205, 214, 217, 249, 263, 271, 291, 309, 338, 371, 428, 452, 476, 479, 509, 513, 564, 583, 609, 628, 695, 697], "ζ = 3/2": [86, 106, 119, 122, 139, 142, 152, 175, 177, 213, 226, 251, 259, 289, 307, 308, 314, 374, 429, 448, 472, 482, 502, 527, 562, 606, 615, 632, 676, 690]}, "(ζ, ζ, 0)": {"ζ = 0": [0, 0, 0, 110, 131, 153, 161, 195, 195, 223, 238, 242, 256, 259, 270, 297, 299, 400, 415, 469, 470, 484, 516, 526, 537, 586, 591, 649, 700, 705], "ζ = 1/3*": [90, 97, 109, 127, 133, 142, 151, 175, 201, 214, 225, 238, 263, 270, 295, 321, 340, 355, 427, 434, 473, 480, 517, 521, 570, 589, 606, 624, 693, 694], "ζ = 1/2": [86, 106, 119, 122, 139, 142, 152, 175, 177, 213, 226, 251, 259, 289, 307, 308, 314, 374, 429, 448, 472, 482, 502, 527, 562, 606, 615, 632, 676, 690]}, "(0, 0, ζ)": {"ζ = 0": [0, 0, 0, 110, 153, 153, 157, 195, 195, 223, 223, 256, 256, 270, 297, 297, 380, 400, 415, 415, 478, 484, 484, 526, 526, 537, 649, 649, 697, 700], "ζ = 3/4*": [63, 63, 108, 109, 140, 140, 149, 203, 203, 231, 231, 251, 260, 260, 292, 292, 376, 395, 424, 424, 473, 473, 492, 531, 550, 550, 637, 637, 697, 700], "ζ = 3/2": [109, 109, 109, 109, 117, 117, 201, 201, 226, 226, 226, 226, 276, 276, 276, 276, 381, 381, 447, 447, 447, 447, 515, 515, 600, 600, 600, 600, 699, 699]}}, "density_of_states": {"bin_width_cm-1": 40, "percent_of_modes": [0, 2, 10, 10, 7, 10, 7, 8, 3, 3, 5, 6, 7, 3, 6, 6, 0, 7]}, "mean_frequency_cm-1": 346, "mean_frequency_by_element_cm-1": {"Zn": 175, "Sn": 212, "O": 447}, "debye_temperature_of_the_mean_frequency_K": 663, "widest_gap_cm-1": 27, "branch_groups": [{"branches": 18, "range_cm-1": [0, 400], "kinetic_energy_percent": {"O": 37, "Zn": 32, "Sn": 31}}, {"branches": 10, "range_cm-1": [415, 649], "kinetic_energy_percent": {"O": 95}}, {"branches": 2, "range_cm-1": [676, 705], "kinetic_energy_percent": {"O": 96}}], "zero_point_energy_meV_per_atom": 64.3, "vibrational_free_energy_meV_per_atom": {"50 K": 64, "100 K": 63, "200 K": 53, "298 K": 37, "600 K": -51, "1000 K": -224}, "vibrational_entropy_J_per_K_mol_atoms": {"50 K": 1.1, "100 K": 4.8, "200 K": 12.9, "298 K": 19.9, "600 K": 35.0, "1000 K": 47.2}, "isochoric_heat_capacity_J_per_K_mol_atoms": {"50 K": 2.9, "100 K": 8.1, "200 K": 15.5, "298 K": 19.3, "600 K": 23.2, "1000 K": 24.3}, "isochoric_specific_heat_at_298_K_J_per_g_K": 0.417, "mean_on_site_force_constant_N_per_m": {"Zn": 151, "Sn": 409, "O": 213}, "rms_displacement_along_one_axis_at_298_K_Å": {"Zn": 0.082, "Sn": 0.056, "O": 0.076}, "rms_displacement_along_one_axis_at_0_K_Å": {"Zn": 0.043, "Sn": 0.03, "O": 0.054}, "rms_displacement_by_axis_at_298_K_Å": {"Zn": {"c": 0.097, "perpendicular to c": 0.073}, "Sn": {"c": 0.059, "perpendicular to c": 0.055}, "O": {"c": 0.083, "perpendicular to c": 0.072}}}, "structure": {"cell": {"a": 5.27, "c": 14.02}, "sites": [["Zn", "6a", 0, 0, 0], ["Sn", "6a", 0, 0, 0.2179], ["O", "18b", 0.0358, 0.3569, 0.2876]], "relaxed_in": "r²SCAN", "starting_structure": "a calculated one from the Materials Project"}, "ground_state": {"method": "r²SCAN", "program": "our DFT code", "energy_above_hull_meV_per_atom": 32, "magnetic_order": "none"}, "notes_on_the_results": {"notes": ["The zone's boundary is listed only where a wave doubles the cell. The softest mode there has 49% of its kinetic energy on Zn, 36% on Sn and 15% on O. Zn moves furthest.", "The remaining notes are on the crystal's structure and ground state.", "Only estimates put some other structures of this formula higher, so one may still be lower. They rest partly on a stored DFT result in VASP's r²SCAN+rVV10, shifted by a fit to the scale of our DFT code's r²SCAN, and partly on a structure that a learned potential relaxed, and DFT didn't."]}, "run_times": {"this_property": ["Our DFT code, r²SCAN single point, 11 runs (10 atoms, 6×6×6 k-mesh): 13 to 22 s each on 4 vCPUs (AMD EPYC), summing to 3.6 min.", "Our DFT code, r²SCAN single point, 35 runs (20 atoms, 108 k-points): 10 to 17 s each on 16 vCPUs (AMD EPYC), summing to 8.0 min.", "Our DFT code, r²SCAN DFPT permittivity and Born charges with their ground state (10 atoms, 5×5×5 k-mesh, further k-points of its own for the field's response): 27 s on 4 vCPUs (AMD EPYC 9R45).", "phonopy, phonon spectrum and thermal properties from given force constants (10 atoms): 4 s on 4 vCPUs (Intel Xeon).", "phonopy, phonon density of states from given force constants (10 atoms): 3 s on 4 vCPUs (Intel Xeon).", "phonopy, phonon dispersion from given force constants (10 atoms): 2 s on 4 vCPUs (Intel Xeon).", "Together these used 2.4 vCPU-hours."]}}